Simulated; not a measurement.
{"formula": "Ba2SnO4", "space_group": "I4/mmm", "property": "point defect", "of": {"defect": "interstitial Sn"}, "method": {"name": "DD-RSH-CAM supercell at one k-point, with the atoms held where r²SCAN left them after a search in PBEsol, and corrected for its size", "program": "VASP 6.6.1, with our DFT code for the band gap and the permittivities, and pydefect 0.10.1 for the correction", "known_error": "This sort of defect wasn't checked systematically, but donors' levels deeper than 0.1 eV were 0.4 eV from measured ones on average, and anion vacancies' 0.2 eV."}, "notes": ["Charges from +4 to −2 were calculated, in a supercell of 63 atoms whose images lie 11.1 Å apart. There, at one k-point, VASP relaxed 26 defect structures with PBEsol, and then, with r²SCAN, the best at each charge that the defect held. A relaxation stops, often at its first step in the second functional, once it is predicted to gain under 4 meV more in the first or 8 meV in the second, and that gain is counted. One that runs out of steps may have up to 50 meV left. The size correction (after Kumagai and Oba) uses a static permittivity of 12.9 to 19.6 by axis.", "VASP then ran DD-RSH-CAM on seven of the defect's structures and on the perfect cell, with the atoms held. Those are the states that were stable in r²SCAN or might become so, and the hybrid hasn't tested any other charge. The valence-band top is the perfect cell's highest level, moved by r²SCAN's step from its k-point to the true top, and the gap of 5.7 eV is DD-RSH-CAM's by our DFT code. These values leave out spin–orbit coupling, which hardly changes the ground state's gap. DD-RSH-CAM's share of exact exchange falls from 100% at short range to 25% at long range, which is the inverse of the crystal's electronic permittivity, and is half way between at 0.3 Å.", "In our tests on nine oxides of Zn, Cd or main-group metals, DD-RSH-CAM's gap was always wider than the measured one, by 0.7 eV on average. So this gap may be too wide, and levels may lie nearer one edge or both than is given.", "The remaining notes are on the crystal's structure and ground state.", "The gap in r²SCAN is typically 20 to 30% too narrow, by our tests."], "caution": "Some of these results are doubtful; see the notes after them.", "structure": {"cell": {"a": 4.159, "c": 13.311}, "sites": [["Ba", "4e", 0, 0, 0.3538], ["Sn", "2a", 0, 0, 0], ["O", "4c", 0, 0.5, 0], ["O", "4e", 0, 0, 0.1552]], "relaxed_in": "r²SCAN", "starting_structure": "a measured one from the Crystallography Open Database"}, "values": {"host_band_gap_eV": 5.73, "stable_charges": null, "transition_levels": [{"charges": "+4/+2", "above_valence_band_eV": 2.74, "below_conduction_band_eV": 2.99}, {"charges": "+2/-1", "above_valence_band_eV": null, "below_conduction_band_eV": null}, {"charges": "-1/-2", "above_valence_band_eV": 4.85, "below_conduction_band_eV": 0.88}]}, "ground_state": {"method": "r²SCAN", "program": "our DFT code", "energy_above_hull_meV_per_atom": 0, "magnetic_order": "none"}, "notes_on_the_results": {"notes": ["The study in r²SCAN has these doubts. The closed shell at a charge of 0 came out unstable beside a stable open one, from whose structure it wasn't started. So a lower form or spin of it may have been missed, and its energy and levels aren't settled. The hybrid ran only on its structures, so a level beside a charge of 0 isn't settled here either.", "As the Fermi level rises through the gap, the defect's charge seems to go from +4 to +2, then −1, then −2. (+4/+2) lies 2.74 eV above the valence-band top and 2.99 eV below the conduction-band bottom. It takes more than one electron at once (negative U), and there the charge +3 lies 0.81 eV higher. (+2/−1) isn't settled, and came out 4.22 eV above the valence-band top and 1.51 eV below the conduction-band bottom. It takes more than one electron at once (negative U), and there the charge +1 lies 1.25 eV higher and 0 lies 0.31 eV higher. (−1/−2) lies 4.85 eV above the valence-band top and 0.88 eV below the conduction-band bottom.", "Counting from the valence-band top, the study from r²SCAN's energies, in HSE06's gap of 4.4 eV, has (+4/+2) at 1.85 eV; (+2/−1) at 3.33 eV; (−1/−2) at 4.02 eV. That puts (+4/+2) 2.52 eV, (+2/−1) 1.04 eV and (−1/−2) 0.35 eV below HSE06's conduction-band bottom. Not all of that study's levels are settled.", "At a charge of +2, it has 3 O at 2.10 to 2.17 Å, and one Ba atom has moved 2.0 Å away from it. At a charge of +4, it has 5 O at 2.05 to 2.26 Å. At a charge of −1, with one unpaired electron and 57% of the atoms' spin on one Sn, it has 1 O at 2.00 Å, and one O atom has moved 1.9 Å away from it. At a charge of −2, it has 1 O at 2.05 Å, and one O atom has moved 2.1 Å away from it.", "At a charge of +4, DD-RSH-CAM leaves a force of 1.0 eV/Å, net of any in the perfect cell, on an atom, so that state might gain up to some tenths of an eV by relaxing.", "Each charge's spin was chosen in PBEsol, at a k-point that splits degenerate levels, so a higher one may be the true one. Only a few of its possible places were calculated, so a lower one may have been missed. At a charge of +2 and −2 it has pushed one Ba so far that it may have taken that atom's site, and left that atom as the interstitial. The two may then cost less apart. Only the nearest neighbours are listed, so longer bonds may be left out."]}, "run_times": {"this_property": ["Our DFT code, r²SCAN DFPT permittivity and Born charges with their ground state (7 atoms, 72 k-points, 72-point k-mesh for the field's response in a reduced basis): 2.1 min on 4 vCPUs (AMD EPYC).", "Our DFT code, RPA@r²SCAN dielectric matrix at one q-point with its ground state (7 atoms, 9 k-points, 1,033 empty bands, 150 eV screening cutoff): 13 s on 16 vCPUs (AMD EPYC).", "Our DFT code, DD-RSH-CAM single point (7 atoms, 75 k-points): 18 s on 16 vCPUs (AMD EPYC).", "Our DFT code, DD-RSH-CAM's screened stand-in single point with band energies (7 atoms, 75 k-points, bands at 4 k-points): 46 s on 16 vCPUs (AMD EPYC).", "Our DFT code, r²SCAN single point (7 atoms, 72 k-points): 4 s on 4 vCPUs (Intel Xeon).", "Our DFT code, HSE06 single point with band energies (7 atoms, 75 k-points, bands at 4 k-points): 42 s on 16 vCPUs (Intel Xeon).", "Our DFT code, r²SCAN single point with band energies (7 atoms, 147 k-points, bands at 4 k-points): 4 s on 4 vCPUs (Intel Xeon).", "Our DFT code, r²SCAN DFPT Γ-point phonons, permittivity and Born charges with their ground state (7 atoms, 72 k-points, 72-point k-mesh for the field's response in a reduced basis): 4.4 min on 4 vCPUs (Intel Xeon).", "pydefect, finite-size charge corrections, 34 runs: 2 to 3 s each on 4 vCPUs, summing to 82 s.", "Its runs, timed or not, include those on the perfect crystal, and the semilocal search for the defect's structures."]}}